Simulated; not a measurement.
{"material": "amorphous Al₂Zr₂O₇ on monolayer MoTe₂", "family": "amorphous insulators on monolayer channels", "design": {"channel": "MoTe2", "host": "Zr", "guest": "Al", "share": 0.5, "nitrogen": 0}, "what": "one periodic stack of amorphous Al₂Zr₂O₇ and monolayer MoTe₂, with two interfaces", "formula": "Al28Mo12Zr28H8O102Te24", "method": "A stack is periodic, with one perfect trigonal prismatic sheet of 12 formula units between the two faces of a film of the insulator. The film was melted and quenched alone by the learned potential PET-MAD, with every mass set to 25 u, and four hydrogens on each face, which extra anions balance (two H₂O in an oxide). Restraints kept it within 21 Å, the anions apart, and each hydrogen on an anion near its face. That potential, with D3's dispersion, laid the sheet on the film and set the stack's height. Then r²SCAN+rVV10 relaxed its atoms for up to about eight steps at Γ, and r²SCAN at one other k-point lined up the sheet and the film's middle by the potentials at their atoms. The insulator's edges are medians over 6 cells of the glass alone, which PET-MAD quenched and r²SCAN relaxed. They are from PBE0 with 1/ε∞ of exact exchange, in one snapshot of PET-MAD's zero-point and 300 K vibrations. The sheet is cut from the 2H crystal, as r²SCAN+rVV10 relaxes that. Its edges are the free sheet's in HSE06, each moved as spin–orbit coupling moves r²SCAN's. The code is our DFT code, but for the crystal, the spin–orbit shifts and the glass's ε∞, which are VASP's.", "check_against_measurements": {"summary": "This method failed its check, against 20 barriers for holes by photoemission on MoS₂ and WS₂ of one or more layers. A change of insulator was 1.31 eV off (root mean square), where 0.5 was allowed and predicting no change gives 1.28. The values were 1.0 eV off, and the worst, one each of TiO₂ and ZnO, 2.5 eV. Three changes of channel on silica were 0.95 eV off, against 0.57. Six conduction edges by internal photoemission were from 0.4 eV too low to 1.4 eV too high. These figures are from before hydrogen was tethered to the anions in the melt. The channel's gap, which the barrier for electrons subtracts, is unchecked, as are the density, the permittivity and the bonds.", "properties": {}}, "caveats": ["The barriers rest on the dipoles of the film's faces, which the potential and the assumed amount of hydrogen set, and the standard errors leave that out. The potential feels no long-range field, and nothing keeps a film unpolarised. So a stack's barriers are for the film's middle, between faces whose own can differ by 2 eV. An insulator that is grown on a sheet may meet it quite differently, and its screening of the sheet's gap isn't included.", "A stack has a gap if r²SCAN gives it over 0.3 eV at its one k-point. The others are averaged in, and the mean is unsound if they are the majority.", "By our own rule, a cell is partly crystallised if its cations' strongest Bragg peak is over half a perfect crystal's. Glassy ones have 0.15 to 0.4 of it, and some lie between.", "The hybrid's gaps of these glasses can miss those of real films by about 2 eV either way. Silica's is 9.9 eV against a measured 8.9 (Afanas'ev and Stesmans, 2000).", "The quick quench leaves defects in some films, such as molecules of water, or silicon with under four anions."], "this_stack": {"electron_barrier_ev": 0.962, "hole_barrier_ev": 3.999, "r2scan_gap_at_one_k_point_ev": 1.523}, "mean_of_all_stacks": {"electron_barrier_ev": 1.435, "hole_barrier_ev": 3.525, "percent_with_a_gap": 100.0}, "partly_crystallised": false, "strongest_bragg_peak_of_the_cations": 0.171, "closest_pair_across_without_hydrogen": {"atoms": "Te–O", "angstrom": 3.19}, "hydrogens_on_no_anion": 0, "quench_ps": 14.1, "structure_from_learned_potential": {"lattice_angstrom": [[12.271, 0.0, 0.0], [-6.135, 10.627, 0.0], [0.0, 0.0, 26.033]], "sites_fractional": [["Mo", 0.1414, 0.655, 0.0581], ["Te", 0.807, 0.3218, 0.9903], ["Te", 0.808, 0.3227, 0.1279], ["Mo", 0.3074, 0.9894, 0.059], ["Te", 0.9738, 0.6555, 0.9899], ["Te", 0.9741, 0.6545, 0.1265], ["Mo", 0.1399, 0.1547, 0.0588], ["Te", 0.8064, 0.8203, 0.9907], ["Te", 0.8077, 0.8221, 0.1282], ["Mo", 0.3068, 0.4897, 0.0579], ["Te", 0.9745, 0.1557, 0.9905], ["Te", 0.9735, 0.1559, 0.1278], ["Mo", 0.4745, 0.8227, 0.0589], ["Te", 0.1398, 0.488, 0.9888], ["Te", 0.1409, 0.4891, 0.1277], ["Mo", 0.4737, 0.3218, 0.0586], ["Te", 0.1401, 0.9885, 0.9897], ["Te", 0.1409, 0.989, 0.1282], ["Mo", 0.64, 0.6553, 0.0593], ["Te", 0.3067, 0.3214, 0.9895], ["Te", 0.3059, 0.323, 0.1263], ["Mo", 0.807, 0.9887, 0.0592], ["Te", 0.4749, 0.6564, 0.9896], ["Te", 0.4726, 0.6552, 0.1278], ["Mo", 0.6404, 0.1556, 0.0595], ["Te", 0.3082, 0.8229, 0.9898], ["Te", 0.3067, 0.822, 0.1277], ["Mo", 0.8063, 0.488, 0.0585], ["Te", 0.474, 0.1549, 0.9901], ["Te", 0.4738, 0.1563, 0.1287], ["Mo", 0.9741, 0.8228, 0.0589], ["Te", 0.6401, 0.489, 0.9897], ["Te", 0.6402, 0.4881, 0.1276], ["Mo", 0.9744, 0.3227, 0.0587], ["Te", 0.6416, 0.9894, 0.99], ["Te", 0.6404, 0.9889, 0.1283], ["O", 0.7593, 0.3291, 0.4811], ["O", 0.6702, 0.3574, 0.2328], ["Zr", 0.1332, 0.1765, 0.6497], ["Zr", 0.3145, 0.7011, 0.6107], ["O", 0.6224, 0.1494, 0.5565], ["O", 0.6061, 0.876, 0.7311], ["O", 0.759, 0.484, 0.3926], ["Zr", 0.3365, 0.8264, 0.4756], ["O", 0.5529, 0.387, 0.3233], ["O", 0.739, 0.0201, 0.5398], ["Zr", 0.5001, 0.552, 0.3363], ["O", 0.1143, 0.9936, 0.4368], ["Al", 0.7285, 0.4535, 0.4581], ["O", 0.9134, 0.2456, 0.5494], ["Al", 0.5651, 0.4016, 0.2538], ["O", 0.6815, 0.0912, 0.4183], ["O", 0.221, 0.0411, 0.5582], ["O", 0.5889, 0.5601, 0.2619], ["O", 0.2782, 0.1013, 0.7489], ["O", 0.5723, 0.3234, 0.4356], ["O", 0.3097, 0.6243, 0.4683], ["Al", 0.4342, 0.5984, 0.4487], ["O", 0.6836, 0.1064, 0.6623], ["O", 0.8808, 0.9379, 0.5152], ["O", 0.8743, 0.2174, 0.885], ["O", 0.8843, 0.5667, 0.4858], ["O", 0.3777, 0.8341, 0.3962], ["O", 0.4193, 0.4599, 0.4159], ["O", 0.8017, 0.026, 0.8041], ["Al", 0.5866, 0.5607, 0.5433], ["O", 0.7975, 0.5261, 0.7847], ["O", 0.8349, 0.4104, 0.5759], ["O", 0.538, 0.0585, 0.747], ["O", 0.4549, 0.3685, 0.7178], ["Al", 0.0512, 0.305, 0.496], ["O", 0.0436, 0.0002, 0.6905], ["Zr", 0.2719, 0.2102, 0.2748], ["O", 0.9882, 0.8188, 0.3317], ["Zr", 0.6766, 0.8351, 0.5074], ["O", 0.8194, 0.8439, 0.71], ["Al", 0.2819, 0.5832, 0.7621], ["O", 0.5804, 0.6712, 0.6658], ["O", 0.2315, 0.7843, 0.3069], ["O", 0.4599, 0.8686, 0.6417], ["O", 0.8419, 0.2562, 0.7717], ["O", 0.5388, 0.7983, 0.5688], ["O", 0.7249, 0.1297, 0.2429], ["Al", 0.8113, 0.8171, 0.3966], ["O", 0.7301, 0.9197, 0.633], ["Zr", 0.9771, 0.4364, 0.3339], ["Al", 0.6313, 0.7662, 0.6124], ["Zr", 0.0688, 0.002, 0.5069], ["Zr", 0.027, 0.3108, 0.7253], ["Zr", 0.6174, 0.9998, 0.604], ["O", 0.1756, 0.2608, 0.7191], ["O", 0.1387, 0.6988, 0.4554], ["O", 0.5983, 0.5196, 0.8409], ["O", 0.3005, 0.3066, 0.6067], ["Zr", 0.8117, 0.4135, 0.7343], ["Zr", 0.3239, 0.6985, 0.3372], ["O", 0.1548, 0.3505, 0.4402], ["O", 0.2576, 0.7112, 0.6815], ["O", 0.123, 0.4894, 0.7469], ["O", 0.8918, 0.9656, 0.8913], ["Zr", 0.6117, 0.2911, 0.3625], ["Al", 0.3474, 0.1779, 0.5939], ["O", 0.7201, 0.6781, 0.359], ["O", 0.2841, 0.8129, 0.5556], ["O", 0.1584, 0.1361, 0.3459], ["O", 0.1626, 0.5516, 0.3743], ["O", 0.3763, 0.5337, 0.7254], ["O", 0.9015, 0.7459, 0.4254], ["O", 0.0323, 0.6972, 0.2426], ["O", 0.1271, 0.176, 0.2317], ["Al", 0.153, 0.5582, 0.444], ["O", 0.0569, 0.8228, 0.5218], ["O", 0.0485, 0.243, 0.8001], ["Al", 0.1813, 0.8778, 0.5678], ["Zr", 0.4217, 0.8721, 0.721], ["O", 0.9029, 0.5653, 0.6869], ["O", 0.4141, 0.3165, 0.2305], ["O", 0.4871, 0.8968, 0.3125], ["O", 0.4952, 0.2151, 0.6301], ["Zr", 0.1778, 0.1712, 0.7829], ["O", 0.324, 0.5243, 0.8191], ["Zr", 0.0765, 0.6885, 0.6768], ["O", 0.9261, 0.9742, 0.3783], ["Al", 0.2892, 0.4248, 0.5681], ["Zr", 0.8664, 0.1067, 0.3863], ["Zr", 0.4505, 0.4786, 0.6616], ["Zr", 0.5718, 0.8975, 0.3957], ["Zr", 0.2355, 0.2967, 0.3902], ["O", 0.1082, 0.5849, 0.611], ["O", 0.0887, 0.3192, 0.6464], ["O", 0.9165, 0.3599, 0.6791], ["O", 0.6408, 0.4664, 0.5118], ["O", 0.3075, 0.0672, 0.2725], ["Al", 0.7042, 0.2537, 0.2627], ["Al", 0.9601, 0.8717, 0.7458], ["O", 0.3278, 0.3767, 0.3241], ["Zr", 0.4425, 0.4614, 0.7834], ["Zr", 0.7331, 0.1536, 0.4911], ["O", 0.3476, 0.7431, 0.7732], ["Al", 0.8786, 0.9799, 0.6674], ["O", 0.0428, 0.4813, 0.2654], ["O", 0.0215, 0.9964, 0.7938], ["O", 0.2166, 0.9541, 0.367], ["O", 0.5651, 0.4716, 0.6042], ["Al", 0.0728, 0.9681, 0.3664], ["O", 0.2651, 0.1145, 0.6528], ["O", 0.7176, 0.9976, 0.338], ["O", 0.4076, 0.6204, 0.298], ["O", 0.3311, 0.9792, 0.4696], ["O", 0.1308, 0.844, 0.6319], ["Al", 0.6535, 0.7606, 0.7224], ["O", 0.639, 0.302, 0.7183], ["O", 0.0707, 0.8228, 0.7274], ["Zr", 0.9951, 0.3915, 0.6086], ["Al", 0.8745, 0.9377, 0.8263], ["O", 0.8438, 0.784, 0.8043], ["O", 0.305, 0.2072, 0.437], ["O", 0.4116, 0.4594, 0.5232], ["Al", 0.1853, 0.9689, 0.6909], ["Al", 0.2949, 0.0547, 0.4209], ["Zr", 0.7171, 0.0716, 0.7351], ["Al", 0.8953, 0.1887, 0.8222], ["O", 0.9711, 0.2681, 0.3526], ["Zr", 0.3667, 0.99, 0.3217], ["O", 0.9004, 0.1757, 0.4595], ["O", 0.7855, 0.3331, 0.3217], ["O", 0.0217, 0.4417, 0.4791], ["Al", 0.0033, 0.7183, 0.4689], ["O", 0.3541, 0.5528, 0.6124], ["Al", 0.8507, 0.6409, 0.3677], ["O", 0.1484, 0.4058, 0.5489], ["O", 0.3272, 0.3026, 0.8197], ["Al", 0.912, 0.0893, 0.5494], ["O", 0.4814, 0.6894, 0.388], ["Zr", 0.4527, 0.163, 0.7102], ["Al", 0.7344, 0.6205, 0.8], ["Al", 0.6325, 0.03, 0.2918], ["O", 0.9689, 0.604, 0.3435], ["O", 0.5753, 0.6524, 0.4834], ["Al", 0.8985, 0.4446, 0.5124], ["O", 0.335, 0.9692, 0.6951], ["Zr", 0.4475, 0.3416, 0.4765], ["O", 0.9673, 0.0636, 0.6096], ["O", 0.6185, 0.6319, 0.7625], ["O", 0.4381, 0.1248, 0.3803], ["O", 0.7176, 0.8718, 0.4278], ["O", 0.8917, 0.1086, 0.7043], ["Zr", 0.6261, 0.3191, 0.5762], ["O", 0.5322, 0.8808, 0.4746], ["O", 0.5716, 0.1402, 0.3047], ["O", 0.0701, 0.1671, 0.5189], ["Al", 0.0691, 0.7447, 0.3067], ["O", 0.4501, 0.2448, 0.5388], ["O", 0.6955, 0.7154, 0.5649], ["H", 0.9498, 0.6793, 0.2323], ["H", 0.0406, 0.5523, 0.2484], ["H", 0.0427, 0.1484, 0.2429], ["H", 0.5584, 0.5929, 0.2354], ["H", 0.2599, 0.4615, 0.8408], ["H", 0.5982, 0.4646, 0.8672], ["H", 0.8596, 0.0186, 0.9029], ["H", 0.7981, 0.217, 0.8934]]}, "structure_after_r2scan": {"lattice_angstrom": [[12.271, 0.0, 0.0], [-6.135, 10.627, 0.0], [0.0, 0.0, 26.033]], "sites_fractional": [["Mo", 0.0948, 0.6258, 0.059], ["Te", 0.7594, 0.2918, 0.9908], ["Te", 0.7613, 0.2941, 0.1278], ["Mo", 0.2586, 0.9587, 0.0598], ["Te", 0.9271, 0.6272, 0.9902], ["Te", 0.9248, 0.6251, 0.126], ["Mo", 0.0948, 0.1251, 0.0597], ["Te", 0.7583, 0.7923, 0.9907], ["Te", 0.7595, 0.7921, 0.1288], ["Mo", 0.2588, 0.4596, 0.0586], ["Te", 0.9273, 0.127, 0.9929], ["Te", 0.9275, 0.127, 0.1285], ["Mo", 0.4274, 0.7944, 0.0593], ["Te", 0.0933, 0.46, 0.9892], ["Te", 0.0949, 0.4607, 0.1289], ["Mo", 0.4271, 0.2937, 0.0588], ["Te", 0.0941, 0.9599, 0.9897], ["Te", 0.093, 0.9591, 0.1294], ["Mo", 0.593, 0.6255, 0.0592], ["Te", 0.2593, 0.2922, 0.9898], ["Te", 0.2609, 0.2944, 0.1273], ["Mo", 0.7576, 0.9583, 0.0603], ["Te", 0.4268, 0.6271, 0.9901], ["Te", 0.4259, 0.6258, 0.128], ["Mo", 0.5934, 0.1248, 0.0599], ["Te", 0.2604, 0.7937, 0.9903], ["Te", 0.2601, 0.7925, 0.1288], ["Mo", 0.7578, 0.4586, 0.0584], ["Te", 0.4263, 0.125, 0.9908], ["Te", 0.4266, 0.1269, 0.1287], ["Mo", 0.927, 0.7952, 0.059], ["Te", 0.5924, 0.4598, 0.9893], ["Te", 0.5932, 0.4593, 0.1275], ["Mo", 0.9288, 0.2959, 0.0595], ["Te", 0.594, 0.9598, 0.9901], ["Te", 0.5917, 0.9587, 0.1296], ["O", 0.7661, 0.3371, 0.4819], ["O", 0.6773, 0.3652, 0.2396], ["Zr", 0.1453, 0.1836, 0.6492], ["Zr", 0.3262, 0.7082, 0.6101], ["O", 0.6336, 0.1561, 0.5557], ["O", 0.6188, 0.8803, 0.7316], ["O", 0.7697, 0.4895, 0.3913], ["Zr", 0.3416, 0.8292, 0.4743], ["O", 0.5545, 0.3962, 0.3245], ["O", 0.7493, 0.0269, 0.5385], ["Zr", 0.5039, 0.5561, 0.3355], ["O", 0.1208, 0.0007, 0.4372], ["Al", 0.7363, 0.4608, 0.4569], ["O", 0.9232, 0.2493, 0.5498], ["Al", 0.5679, 0.4082, 0.2537], ["O", 0.6947, 0.0969, 0.4193], ["O", 0.2317, 0.0476, 0.5584], ["O", 0.5931, 0.5668, 0.262], ["O", 0.2864, 0.1061, 0.7478], ["O", 0.5805, 0.3337, 0.4342], ["O", 0.3239, 0.6339, 0.4694], ["Al", 0.4453, 0.6065, 0.448], ["O", 0.6953, 0.1106, 0.6617], ["O", 0.8901, 0.9436, 0.515], ["O", 0.8972, 0.2438, 0.8832], ["O", 0.8912, 0.5753, 0.485], ["O", 0.3871, 0.8423, 0.396], ["O", 0.4235, 0.4662, 0.4155], ["O", 0.8137, 0.0339, 0.8053], ["Al", 0.5965, 0.5668, 0.5427], ["O", 0.8066, 0.5284, 0.785], ["O", 0.8442, 0.4168, 0.5762], ["O", 0.5523, 0.0649, 0.746], ["O", 0.4652, 0.3727, 0.7168], ["Al", 0.0601, 0.313, 0.4976], ["O", 0.0559, 0.0073, 0.6898], ["Zr", 0.271, 0.2116, 0.275], ["O", 0.0008, 0.8257, 0.3298], ["Zr", 0.686, 0.8409, 0.5066], ["O", 0.8315, 0.8492, 0.708], ["Al", 0.2936, 0.5888, 0.7623], ["O", 0.5913, 0.6789, 0.6653], ["O", 0.2405, 0.7926, 0.3079], ["O", 0.473, 0.8725, 0.6426], ["O", 0.8536, 0.2615, 0.7704], ["O", 0.5496, 0.8056, 0.5684], ["O", 0.7334, 0.1343, 0.2439], ["Al", 0.8208, 0.8212, 0.3961], ["O", 0.7422, 0.9271, 0.6317], ["Zr", 0.9891, 0.4419, 0.3352], ["Al", 0.6423, 0.7734, 0.6119], ["Zr", 0.0784, 0.0077, 0.5074], ["Zr", 0.0383, 0.3155, 0.7249], ["Zr", 0.6277, 0.0065, 0.6034], ["O", 0.1867, 0.2656, 0.7187], ["O", 0.1482, 0.6981, 0.4559], ["O", 0.6087, 0.5271, 0.8406], ["O", 0.3097, 0.3118, 0.6054], ["Zr", 0.8229, 0.4175, 0.7345], ["Zr", 0.3308, 0.7053, 0.3371], ["O", 0.1704, 0.381, 0.4431], ["O", 0.2692, 0.7197, 0.6809], ["O", 0.1354, 0.4942, 0.7463], ["O", 0.8979, 0.9557, 0.8917], ["Zr", 0.6186, 0.3001, 0.3609], ["Al", 0.3582, 0.1853, 0.5928], ["O", 0.7312, 0.6831, 0.3588], ["O", 0.2964, 0.8206, 0.5558], ["O", 0.1657, 0.1426, 0.348], ["O", 0.174, 0.5578, 0.375], ["O", 0.3875, 0.5388, 0.7259], ["O", 0.916, 0.7531, 0.4236], ["O", 0.0499, 0.6962, 0.2407], ["O", 0.1223, 0.1682, 0.2346], ["Al", 0.1658, 0.5481, 0.4455], ["O", 0.0687, 0.8287, 0.5209], ["O", 0.0578, 0.2457, 0.7987], ["Al", 0.193, 0.8846, 0.5671], ["Zr", 0.4335, 0.879, 0.7211], ["O", 0.9175, 0.5717, 0.6881], ["O", 0.4149, 0.3207, 0.2329], ["O", 0.4961, 0.9015, 0.313], ["O", 0.5067, 0.2219, 0.6283], ["Zr", 0.1868, 0.1758, 0.7832], ["O", 0.3407, 0.5347, 0.8189], ["Zr", 0.0891, 0.6971, 0.6765], ["O", 0.9344, 0.9784, 0.3778], ["Al", 0.3, 0.4321, 0.5681], ["Zr", 0.8774, 0.1119, 0.3857], ["Zr", 0.4635, 0.4864, 0.6616], ["Zr", 0.581, 0.9027, 0.3956], ["Zr", 0.2333, 0.3061, 0.3895], ["O", 0.1197, 0.5919, 0.6109], ["O", 0.0988, 0.3242, 0.646], ["O", 0.9283, 0.3658, 0.6785], ["O", 0.6498, 0.4721, 0.5113], ["O", 0.313, 0.0721, 0.2749], ["Al", 0.715, 0.2591, 0.2637], ["Al", 0.9707, 0.8774, 0.7451], ["O", 0.3274, 0.3813, 0.3254], ["Zr", 0.4537, 0.4663, 0.784], ["Zr", 0.7473, 0.1635, 0.4909], ["O", 0.3577, 0.7491, 0.7726], ["Al", 0.8904, 0.986, 0.6661], ["O", 0.0563, 0.4873, 0.2678], ["O", 0.0304, 0.001, 0.7933], ["O", 0.2264, 0.9621, 0.3686], ["O", 0.5738, 0.4789, 0.6037], ["Al", 0.0819, 0.9729, 0.3662], ["O", 0.2791, 0.1232, 0.6526], ["O", 0.7268, 0.0041, 0.3385], ["O", 0.4099, 0.623, 0.2982], ["O", 0.335, 0.983, 0.4698], ["O", 0.1418, 0.8518, 0.6311], ["Al", 0.6662, 0.7653, 0.7221], ["O", 0.6504, 0.3074, 0.717], ["O", 0.0831, 0.8303, 0.7271], ["Zr", 0.0067, 0.3988, 0.6084], ["Al", 0.8838, 0.9414, 0.8265], ["O", 0.8523, 0.7886, 0.8019], ["O", 0.3084, 0.2165, 0.4367], ["O", 0.4216, 0.4673, 0.523], ["Al", 0.1977, 0.9775, 0.6911], ["Al", 0.3029, 0.0642, 0.4217], ["Zr", 0.7284, 0.0756, 0.7357], ["Al", 0.9068, 0.1974, 0.8227], ["O", 0.9976, 0.2759, 0.3563], ["Zr", 0.3757, 0.9971, 0.3229], ["O", 0.9144, 0.1858, 0.4587], ["O", 0.7977, 0.3329, 0.3241], ["O", 0.0271, 0.4476, 0.4823], ["Al", 0.0163, 0.7239, 0.4677], ["O", 0.3656, 0.5595, 0.6125], ["Al", 0.8617, 0.6466, 0.3661], ["O", 0.1584, 0.4139, 0.5501], ["O", 0.3385, 0.3073, 0.8186], ["Al", 0.9219, 0.0947, 0.549], ["O", 0.4913, 0.6965, 0.3874], ["Zr", 0.4634, 0.1719, 0.7084], ["Al", 0.7447, 0.6243, 0.7997], ["Al", 0.6403, 0.0338, 0.2918], ["O", 0.9784, 0.6083, 0.3416], ["O", 0.5872, 0.658, 0.4819], ["Al", 0.9057, 0.4556, 0.513], ["O", 0.3478, 0.9772, 0.6945], ["Zr", 0.454, 0.3494, 0.4747], ["O", 0.9798, 0.0693, 0.6085], ["O", 0.6307, 0.6329, 0.7598], ["O", 0.4471, 0.1339, 0.3814], ["O", 0.7278, 0.8764, 0.4274], ["O", 0.9023, 0.1133, 0.7034], ["Zr", 0.6358, 0.3245, 0.5737], ["O", 0.5402, 0.8841, 0.4738], ["O", 0.58, 0.1448, 0.3062], ["O", 0.0809, 0.175, 0.5175], ["Al", 0.0776, 0.7486, 0.304], ["O", 0.4585, 0.2518, 0.5371], ["O", 0.7043, 0.7217, 0.5641], ["H", 0.9721, 0.6737, 0.2234], ["H", 0.0545, 0.558, 0.2493], ["H", 0.0341, 0.1417, 0.2351], ["H", 0.5742, 0.6075, 0.2345], ["H", 0.2901, 0.4945, 0.8487], ["H", 0.6059, 0.4811, 0.8711], ["H", 0.8699, 0.0085, 0.9073], ["H", 0.8307, 0.2561, 0.8957]]}, "definitions": "The barrier for holes is the channel's valence edge less the insulator's, and that for electrons is the insulator's conduction edge less the channel's. By our own rule, the glass's valence edge passes over one filled level for every 20 anions, which in oxides usually puts it 0.2 to 0.7 eV under the highest, and with nitrogen can put it further. Its conduction edge passes over up to as many empty levels that are spread over fewer than ten atoms.", "run_times": ["r²SCAN and HSE06 on the channel in our DFT code, 2 runs (3 to 12 atoms): 17 to 235 s each on 16 vCPUs (AMD EPYC, Intel Xeon).", "melt, quench and vibrations of the glass with PET-MAD, 6 runs (110 atoms): 1,083 to 4,447 s each on 4 vCPUs (AMD EPYC, Intel Xeon).", "r²SCAN relaxation of the glass in our DFT code, 6 runs (110 atoms): 102 to 348 s each on 16 vCPUs (AMD EPYC, Intel Xeon).", "levels of the glass in our DFT code, once with HSE06 and twice with dielectric-dependent PBE0, 6 runs (110 atoms): 188 to 1,112 s each on 16 vCPUs (AMD EPYC, Intel Xeon).", "melt and quench of the film with PET-MAD, 16 runs (166 atoms): 1,392 to 5,990 s each on 4 vCPUs (AMD EPYC, Intel Xeon).", "relaxation of the sheet on the film with PET-MAD and D3, 16 runs (202 atoms): 452 to 1,607 s each on 4 vCPUs (AMD EPYC).", "r²SCAN+rVV10 relaxation of the stack in our DFT code, 16 runs (202 atoms): 108 to 509 s each on 16 vCPUs (AMD EPYC, Intel Xeon)."]}